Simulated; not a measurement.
{"formula": "LaRh6Ge4", "space_group": "P-6m2", "property": "electron–phonon coupling and superconductivity", "method": {"name": "Harmonic phonons and their coupling to the electrons by linear response in r²SCAN, without spin–orbit coupling, and then the isotropic Eliashberg equations, with an assumed μ* of 0.13, the conventional value (arXiv:cond-mat/9604124), which we take at the phonons' root mean square energy", "program": "dft", "known_error": "In our tests on 39 superconductors it gave 0.3 to 5.5 times the measured transition temperature, and typically 1.3 times, on 20 its λ was typically 1.5 times the value inferred from experiment, and a few metals that hardly superconduct, or don't, got transitions of up to 12 K."}, "notes": ["The mesh of phonons stands for a supercell 12 Å wide. The electrons' smearing of 0.4 eV, with which the phonons were calculated, can hide a weak charge-density wave. For the sums over the Fermi surface, the phonons and their coupling were interpolated onto a much denser mesh.", "A transition temperature of zero means that none was found down to 0.1 K."], "caution": "Some of these results are doubtful; see the notes after them.", "structure": {"cell": {"a": 7.175, "c": 3.883}, "sites": [["La", "1a", 0, 0, 0], ["Rh", "3j", 0.5329, 0.4671, 0], ["Rh", "3k", 0.2013, 0.7987, 0.5], ["Ge", "1c", "1/3", "2/3", 0], ["Ge", "3k", 0.7999, 0.2001, 0.5]], "relaxed_in": "r²SCAN", "starting_structure": "a calculated one from the Materials Project"}, "values": {"electron_phonon_coupling_lambda": 0.25, "lambda_by_the_element_that_moves": {"La": 0.03, "Rh": 0.15, "Ge": 0.07}, "three_lowest_branches_share_of_lambda_percent": 13, "most_strongly_coupled_share_of_the_zone_that_gives_half_of_lambda_percent": 40, "superconducting_temperature_K": 0.0, "superconducting_temperature_at_other_mu_star_K": {"0.10": 0, "0.16": 0}, "superconducting_temperature_anisotropic_K": 0.0, "sommerfeld_coefficient_with_phonon_enhancement_mJ_per_K2_per_mol_of_formula_units": 12, "states_of_both_spins_at_fermi_level_per_eV_per_atom": 0.36, "plasma_energy_eV": 3.1, "root_mean_square_fermi_speed_1e6_m_per_s": 0.41, "coupling_weighted_logarithmic_mean_phonon_energy_meV": 17, "coupling_weighted_root_mean_square_phonon_energy_meV": 19, "lambda_times_mean_square_phonon_energy_meV2": 94, "phonon_energy_below_which_half_of_lambda_lies_meV": 18, "highest_phonon_energy_meV": 32}, "ground_state": {"method": "r²SCAN", "program": "dft", "energy_above_hull_meV_per_atom": 0, "magnetic_order": "none"}, "notes_on_the_results": {"notes": ["With an eighth of the points on the mesh for the Fermi surface, λ comes out 4% lower. The full mesh's density of states is within 3% of the converged one. The phonons' own mesh wasn't refined. At q = (0, 0, 0.5) and q = (0.5, 0, 0.5) in the reciprocal axes of the cell that is given, where a distortion would double the primitive cell, the phonons are merely interpolated, so an instability there could be missed."]}, "run_times": {"this_property": ["r²SCAN single point, 2 runs (11 atoms): 10 s (96 k-points) and 47 s (637 k-points) on 4 vCPUs (Intel Xeon).", "r²SCAN relaxation (11 atoms, 270 k-points, 2 steps): 17 s on 4 vCPUs (AMD EPYC 9R45).", "r²SCAN DFPT electron–phonon coupling with its ground state, Boltzmann resistivity and Eliashberg equations (11 atoms, 324 k-points, 12-point q-mesh, 6,144-point fine k- and q-mesh): 62 min on 60 vCPUs (Intel Xeon).", "Together these used 62 vCPU-hours."]}}